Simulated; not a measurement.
{"formula": "Ag3Sn2Ge3P6", "space_group": "I-43m", "property": "surface energy and band edges", "of": {"face": "(1 1 0)", "terminations": ["half a plane of Ag, with Ge2P3 at 0.39 Å beneath it as cut", "half a plane of Ag, with Ag2Sn2P2 at 1.45 Å beneath it as cut"]}, "method": {"name": "r²SCAN on a slab, with HSE06 for the band edges that are marked so", "program": "dft", "known_error": "In our tests on ten faces, ionisation energies were on average 0.4 eV off in HSE06 and 0.8 in r²SCAN, and up to 1.1 and 1.7 too low (MgO), and seven faces' affinities 0.3 and 0.4 eV off on average, and up to 0.9 and 1.2; the surface energy is untested."}, "notes": ["The band edges given are the crystal's own.", "Broken Ge–P bonds may be left dangling, and a face that rebonds can have a far lower energy and other band edges.", "The surface stress is rough: in our test on one face of a metal, it went from 0.8 to 1.9 N/m with the mesh and the thickness.", "The cut leaves half of one plane on each side, and a face that ends in a whole plane can have very different values.", "The cut breaks 3.8 Ag–P (2.60 Å), 3.8 Ag–Sn (3.08 Å), 2.5 Ge–P (2.34 Å) and 2.5 Sn–P (2.62 Å) bonds per nm², besides 5.1 Ag–Ag (2.89 Å) contacts, for the two new faces together.", "The slab's two sides differ, so its energy and stress are their means, and any pair of numbers is in the order of the terminations.", "The slab is bare and stoichiometric. A learned potential (PET-OMat) chose its cut and starting positions, from which r²SCAN relaxed it, with its middle held. A reconstruction may have been missed.", "The values leave out spin–orbit coupling."], "caution": "Some of these results are doubtful; see the notes after them.", "structure": {"cell": {"a": 10.541}, "sites": [["Ag", "12e", 0.1941, 0, 0], ["Sn", "8c", 0.2064, 0.2064, 0.2064], ["Ge", "12d", 0.25, 0.5, 0], ["P", "24g", 0.1253, 0.1253, 0.6341]], "relaxed_in": "r²SCAN", "starting_structure": "a measured one from the Crystallography Open Database", "slab": {"atoms": 84, "thickness_A": 22.4, "surface_cell": {"a": 9.13, "b": 9.13, "gamma": 109.5}}}, "values": {"mean_surface_energy_J_per_m2": 0.82, "ionisation_energy_eV": [4.99, 4.3], "electron_affinity_eV": [4.67, 3.97], "ionisation_energy_hse06_eV": [5.1, 4.2], "electron_affinity_hse06_eV": [4.6, 3.7], "work_function_eV": [5.12, 4.43], "mean_tensile_surface_stress_averaged_over_directions_N_per_m": 0.9, "outer_atoms_move_out_from_slab_middle_A": [{"Ag": -0.66}, {"Ag": -1.06}]}, "ground_state": {"method": "r²SCAN", "program": "dft", "energy_above_hull_meV_per_atom": 0, "magnetic_order": "none"}, "notes_on_the_results": {"notes": ["Relaxing forms new P–P bonds of 2.31 Å.", "It moves Ag atoms by up to 2.0 Å, so the values are of a face that has rearranged, and may no longer end as it was cut.", "The slab has next to no gap, because its faces have states of their own or charge passes between them. Moments or a larger reconstruction could open a gap and lower the energy.", "In the slab's middle the Fermi level lies 0.1 eV under the crystal's gap. In a thick crystal, charge would pass between the face and the inside and bend the bands, so the ionisation energy and the affinity may be too low by about as much.", "HSE06 was run on a mesh that is coarse for a slab with no gap, so its band edges are less sure.", "Another cut of this face gives 0.81 J/m², as the mean of its two sides.", "The remaining notes are on the crystal's structure and ground state.", "The ground state's band edges weren't searched for again with spin–orbit coupling, so its gap with that may be too wide.", "In r²SCAN, a gap as narrow as this crystal's is often half the real one, or less."]}, "run_times": {"this_property": ["The learned potential PET-OMat, first guess at the structure, which DFT may not use (28 atoms): 7 s on 4 vCPUs (AMD EPYC).", "The learned potential PET-OMat, screening and relaxations of candidate slabs, 4 runs: from 98 s (at most 128 atoms, 1 face) to 5.5 min (at most 128 atoms, 6 faces) on 16 vCPUs (AMD EPYC), summing to 13 min.", "r²SCAN single point, 29 runs: from 21 s (56 atoms, 4 k-points, cell with vacuum) to 13 min (168 atoms, 18 k-points, cell with vacuum) on 16 vCPUs, summing to 98 min.", "r²SCAN single point, 6 runs (28 atoms): from 48 s (64 k-points) to 9.2 min (384 k-points) on 4 vCPUs, summing to 25 min.", "r²SCAN relaxation in a fixed cell, 14 runs (cell with vacuum): from 60 s (56 atoms, 9 k-points, 7 steps) to 11 min (140 atoms, 12 k-points, 9 steps) on 16 vCPUs, summing to 48 min.", "HSE06 single point with band energies (28 atoms, 3×3×3 k-mesh, bands at 4 k-points): 56 s on 32 vCPUs (AMD EPYC).", "r²SCAN single point with band energies, 2 runs (28 atoms, bands at 1 k-point): 12 s (3×3×3 k-mesh) and 13 s (32 k-points) on 4 vCPUs (AMD EPYC).", "r²SCAN single point with band energies (84 atoms, 16 k-points, bands at 14 k-points, cell with vacuum): 3.5 min on 16 vCPUs (AMD EPYC).", "HSE06 single point, 5 runs (cell with vacuum): from 2.6 min (56 atoms, 4 k-points) to 14 min (84 atoms, 6 k-points) on 16 vCPUs (AMD EPYC), summing to 38 min.", "Together these used 56 vCPU-hours.", "These runs were for 7 cuts of its faces together."]}}